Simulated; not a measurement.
{"formula": "FePaSi2O8", "space_group": "I-4m2", "property": "orbital make-up of the electronic states", "method": {"name": "r²SCAN+U (U = 2.5 eV on Fe), with Löwdin's projections of the states", "program": "our DFT code", "known_error": "In our tests on eleven compounds of Cr to Ni, VASP's U, which acts on other orbitals than our DFT code's, gave the d states 1 to 9 points more of the valence edge, in one made the lowest empty state another band's, and moved the d states' centre up by up to 0.4 eV and the anion's p down by up to 0.6 in the five where those were compared, while another choice of orbitals often changes a share by 10 to 60% of itself."}, "notes": ["Our DFT code projects the states on free atoms' orbitals, made orthogonal by Löwdin's method, and our own script averages over energy, so counts and shares are approximate.", "A shell's centre is the mean energy of the middle 80% of its filled states, over all its element's atoms, and its marks are the means around their 10% and 90% points. Its count includes its share of the bonds, so a formally empty shell has one too.", "What a shell has below the lowest energy that is counted, as in the 2s bands of N, O and F, is left out, so its count can be short.", "Energies are from the valence-band top, and states are counted down to −12 eV. A shell may have gaps between its marks, so its centre is a mean and needn't be a level. Weight in a distant band can pull a mark far out, and the centre too.", "The U lowers the filled states of the shell that it acts on and raises the empty ones, so these figures depend on its size.", "In reality the 5f states of Pa are much changed by spin–orbit coupling and by correlation, which are left out, so their figures are only a rough guide.", "The shares of the highest filled and the lowest empty state are means over any states that are degenerate with them. Those within 0.3 eV can differ, since a flatter band nearby can outweigh that state.", "The rest of the states lies in shells that aren't named, such as most elements' outer s, or in no orbital, as between the atoms. Most metals' empty p shells aren't projected on, so their neighbours' counts and shares take in part of that weight.", "The d shell of Pa is wide enough to take in part of the neighbours' states, so its weight in the filled states can be too high.", "The remaining notes are on the crystal's structure and ground state.", "Few compounds of Pa have been made, so a missing competing phase is likelier than usual.", "In our tests on oxides, the gap in r²SCAN with a U missed measured ones by 0.5 eV on average, and was about as often too wide as too narrow.", "r²SCAN+U can choose the wrong magnetic order, or give one to a crystal that really has none."], "structure": {"cell": {"a": 6.664, "c": 6.132}, "sites": [["Fe", "2a", 0, 0, 0], ["Pa", "2c", 0, 0.5, 0.25], ["Si", "2b", 0, 0, 0.5], ["Si", "2d", 0, 0.5, 0.75], ["O", "8i", 0.181, 0, 0.6754], ["O", "8i", 0.3108, 0, 0.0784]], "relaxed_in": "r²SCAN+U (U = 2.5 eV on Fe)", "starting_structure": "a calculated one from the Alexandria database"}, "values": {"filled_shells": {"Fe 3d": {"electrons_per_atom": 5.6, "centre_eV": -6.27, "lower_mark_eV": -7.3, "upper_mark_eV": -2.4}, "Pa 6d": {"electrons_per_atom": 1.6, "centre_eV": -3.7, "lower_mark_eV": -6.1, "upper_mark_eV": -1.6}, "Pa 5f": {"electrons_per_atom": 1.4, "centre_eV": -2.26, "lower_mark_eV": -4.7, "upper_mark_eV": -0.7}, "Si 3p": {"electrons_per_atom": 0.8, "centre_eV": -4.0, "lower_mark_eV": -5.5, "upper_mark_eV": -2.0}, "O 2p": {"electrons_per_atom": 5.0, "centre_eV": -2.46, "lower_mark_eV": -5.4, "upper_mark_eV": -0.6}}, "shares_within_0.3_eV_of_the_valence_band_top_percent": {"O 2p": 93, "Pa 5f": 2, "Fe 3d": 1, "the rest": 3}, "shares_within_0.3_eV_of_the_conduction_band_bottom_percent": {"Fe 3d": 86, "O 2p": 10, "Pa 5f": 1, "Si 3p": 1, "the rest": 2}, "shares_of_the_highest_filled_state_percent": {"O 2p": 93, "Pa 5f": 2, "Fe 3d": 1, "the rest": 3}, "shares_of_the_lowest_empty_state_percent": {"Fe 3d": 91, "O 2p": 6, "Pa 5f": 1, "Si 3p": 1, "the rest": 1}}, "ground_state": {"method": "r²SCAN+U", "program": "our DFT code", "energy_above_hull_meV_per_atom": 110, "magnetic_order": "antiferromagnetic"}, "run_times": {"this_property": ["Our DFT code, r²SCAN+U single point with density of states (24 atoms, 75 k-points, 726-point k-mesh for the density of states, spin-polarised): 2.7 min on 16 vCPUs (Intel Xeon)."]}}